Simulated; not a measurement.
{"formula": "AuInSe2", "space_group": "P-1", "property": "relaxed structure and formation energy", "method": {"name": "r²SCAN+rVV10", "program": "our DFT code", "known_error": "On layered crystals in our tests, it missed measured formation enthalpies by 0.08 eV per atom and volumes by 1.9% on average. Its competing phases and elements may have used any of our builds. Put on one zero, their energies agreed within 0.13 meV per atom in nine of ten, but about one magnetic run in fifty ended in another state."}, "notes": ["The values with spin–orbit coupling rest on a further run, with no atom moved. All the others leave it out. In our tests on six compounds, our DFT code and VASP differed by 0.01 eV per atom on average in the coupling's effect on the formation energy.", "The hull is built from a list of measured and predicted phases of these elements, in the same method. Most of those were relaxed by a learned potential and then loosely by DFT, which in a few left the potential's cell as it was.", "In our tests the cohesive energies of 22 transition metals missed by 0.4 eV per atom on average, and a compound carries its elements' errors in proportion.", "A label such as Se1 counts that element's sites, in the structure's order.", "The formation energy is relative to fcc Au, fcc In and trigonal Se.", "The gap in r²SCAN+rVV10 is typically 20 to 30% too narrow, by our tests."], "caution": "Some of these results are doubtful; see the notes after them.", "structure": {"cell": {"a": 4.216, "b": 6.688, "c": 7.725, "alpha": 87.94, "beta": 100.09, "gamma": 87.39}, "sites": [["Au", "2i", 0.2294, 0.0428, 0.2433], ["In", "2i", 0.5328, 0.6586, 0.1938], ["Se", "2i", -0.0836, 0.2671, 0.6146], ["Se", "2i", 0.3823, 0.7355, 0.8528]], "relaxed_in": "r²SCAN+rVV10", "before_relaxation": {"source": "a calculated one from the Alexandria database", "space_group": "P-1", "cell": {"a": 4.296, "b": 6.925, "c": 8.049, "alpha": 87.55, "beta": 87.31, "gamma": 88.58}, "sites": [["Au", "2i", 0.1295, 0.0552, 0.2285], ["In", "2i", 0.4362, 0.6679, 0.1723], ["Se", "2i", 0.0838, 0.252, 0.6483], ["Se", "2i", 0.4387, 0.7218, 0.8439]]}}, "values": {"formation_energy_eV_per_atom": -0.382, "energy_above_hull_meV_per_atom": 62, "cohesive_energy_eV_per_atom": 3.35, "band_gap_eV": 1.15, "gap_is_direct": false, "least_direct_gap_eV": 1.27, "density_g_per_cm3": 7.29, "volume_Å3_per_atom": 26.75, "magnetic_order": "none", "formation_energy_with_spin_orbit_eV_per_atom": -0.371, "band_gap_with_spin_orbit_eV": 1.14, "least_direct_gap_with_spin_orbit_eV": 1.27, "dimensions_of_bonding": 2, "is_polar": false, "nearest_neighbours_Å": {"Au–Se": 2.45, "In–Se": 2.6}, "neighbours": {"Au": "3 Se (1 at 2.45, 1 at 2.46 and 1 at 2.88 Å, the nearest two 153° apart) and 1 In at 2.89 Å [AuSe₃, flat, with angles of 103, 104 and 153°]", "In": "4 Se at 2.60 to 2.69 Å and 1 Au at 2.89 Å [InSe₄, with angles of 91 to 124°]", "Se1": "1 Au at 2.46 Å and 2 In at 2.60 and 2.64 Å", "Se2": "2 Au at 2.45 and 2.88 Å and 2 In at 2.63 and 2.69 Å"}, "shortest_distances_of_other_pairs_Å": {"In–In": 3.71, "Au–Au": 3.99}, "lowest_mixture_of_other_formulas": [{"formula": "In2Se3", "space_group": "I4_1/amd", "share_of_atoms": 0.625, "formation_energy_eV_per_atom": -0.674, "structure_is_by_analogy": true}, {"formula": "AuSe", "space_group": "C2/m", "share_of_atoms": 0.25, "formation_energy_eV_per_atom": -0.088, "structure_is_from": "the Materials Project"}, {"formula": "Au", "share_of_atoms": 0.125}], "energy_above_that_mixture_meV_per_atom": 62}, "notes_on_the_results": {"notes": ["DFT reaches this structure both by itself and after a learned potential has taken the relaxation's first steps. No distortion of lower symmetry was looked for, except any that an order of spins or orbitals brings, so the crystal may be unstable against one.", "The crystal's relaxation moved far from the starting structure.", "Through its 3 Se, Au shares corners with 2 Au (Au–Se–Au 104°) and 6 In. Through its 4 Se, In shares an edge with 1 In, and corners with 6 Au and 2 In (In–Se–In 107°).", "The strongest bonds, judged by their lengths, form layers, and the shortest contact between those is Se–Se at 3.61 Å.", "Another structure of this formula, one from OQMD in space group I-42m, lies 46 meV per atom below the crystal. That structure has a formation energy of −0.428 eV per atom and 27.8 Å³ per atom, and is listed with 8 atoms in its primitive cell. On its own mesh of k-points, that structure's gap is 1.8 eV in r²SCAN+rVV10.", "No moments survive from a start with parallel spins.", "The band gap is indirect, from a point near k = (0.02, 0.13, 0.3) to a point near k = (−0.06, 0.16, 0.08). At their nearest, the two edges' k-points lie 0.23 Å⁻¹ apart. The least direct gap lies at a point near k = (−0.05, 0.11, 0.09). Here k is in the reciprocal axes of the conventional cell."]}, "run_times": {"relaxation_and_ground_state": ["The learned potential PET-MAD, first guess at the structure, which DFT may not use (8 atoms): 16 s on 4 vCPUs (Intel Xeon).", "Our DFT code, r²SCAN+rVV10 single point, 3 runs (8 atoms): from 10 s (36 k-points) to 16 s (48 k-points, spin-polarised) on 4 vCPUs (Intel Xeon), summing to 41 s.", "Our DFT code, r²SCAN+rVV10 relaxation, 4 runs (8 atoms): from 4 s (36 k-points, 2 steps) to 43 s (192 k-points, 8 steps) on 16 vCPUs (Intel Xeon), summing to 84 s.", "Our DFT code, r²SCAN+rVV10 single point with band energies, 3 runs (8 atoms, 54 k-points): from 7 s (bands at 154 k-points) to 8 s (bands at 67 k-points) on 16 vCPUs, summing to 22 s.", "Our DFT code, r²SCAN+rVV10 single point with band energies (8 atoms, 54 k-points, bands at 15 k-points): 11 s on 4 vCPUs (Intel Xeon).", "Our DFT code, r²SCAN+rVV10+SOC single point with band energies (8 atoms, 36 k-points, bands at 16 k-points): 12 s on 16 vCPUs (Intel Xeon).", "Together these used 36 vCPU-minutes."]}}